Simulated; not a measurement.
{"formula": "NaLuS2", "space_group": "R-3m", "property": "relaxed structure and ground state", "method": {"name": "PBE+D3", "program": "dft", "in_general": "The crystal is relaxed with density functional theory in a plane-wave PAW code, using PBE+D3, with spin. That is PBE, a GGA functional, with the D3(BJ) correction for dispersion forces. DFT starts from a learned potential's guess (PET-MAD or PET-OMat) where that lies near the starting structure, and from the starting structure too where the guess goes far. A few collinear magnetic orders are tried wherever a moment survives, and the relaxation keeps the starting symmetry unless such an order lowers it. All this is at 0 K, for perfectly ordered crystals, without zero-point energy, spin–orbit coupling or a Hubbard U."}, "values": {"volume_Å3_per_atom": 20.99, "density_g_per_cm3": 5.18, "formation_energy_eV_per_atom": -1.917, "band_gap_eV": 2.19, "least_direct_gap_eV": 3.16, "magnetic_order": "none"}, "structure": {"cell": {"a": 3.855, "c": 19.57}, "sites": [["Na", "3a", 0, 0, 0], ["Lu", "3b", 0, 0, 0.5], ["S", "6c", 0, 0, 0.2427]], "relaxed_in": "PBE+D3", "starting_structure": "a measured one from the Crystallography Open Database", "before_relaxation": {"space_group": "R-3m", "cell": {"a": 3.891, "c": 19.85}, "sites": [["Na", "3a", 0, 0, 0], ["Lu", "3b", 0, 0, 0.5], ["S", "6c", 0, 0, 0.2415]]}}, "measured": ["Measured at 300 K: a = 3.891 Å and c = 19.850 Å (Fábry et al., Acta Crystallographica C, 2014; COD 2019541). The relaxed volume is 3.2% smaller. In the measured cell, the relaxed fractional coordinates put every atom within 0.03 Å of its measured place."], "notes_on_the_results": {"notes": ["Relaxed NaLuS₂: space group R-3m, 4 atoms in the primitive cell, 20.99 Å³ per atom, 5.18 g/cm³", "Neighbours: Na has 6 S at 2.85 Å [NaS₆ octahedron, angles 85 to 95°]. Lu has 6 S at 2.68 Å [LuS₆ octahedron]. S has 3 Lu at 2.68 Å and 3 Na at 2.85 Å. The shortest Na–Na distance is 3.86 Å, Lu–Lu 3.86 Å and Na–Lu 3.95 Å.", "Formation energy: −1.917 eV per atom, from bcc Na (space group Im-3m), hcp Lu (space group P6_3/mmc) and orthorhombic S₈ (space group Fddd).", "Magnetism: no moments survive from a start with parallel spins.", "Band gap (PBE+D3): 2.19 eV, indirect, from Γ to the zone-boundary point k = (0, 0.5, 1). The least direct gap is 3.16 eV, at the zone-boundary point k = (0, 0.5, 1). Here k is in the reciprocal axes of the conventional cell."]}, "run_times": {"this_calculation": ["PBE+D3 single point, 2 runs (4 atoms): 3 s (108 k-points, spin-polarised) and 3 s (500 k-points) on 4 vCPUs (AMD EPYC).", "PBE+D3 relaxation (4 atoms, 108 k-points, 5 steps): 3 s on 4 vCPUs (AMD EPYC).", "PBE+D3 single point with band energies, 2 runs (4 atoms, 108 k-points): 2 s (bands at 8 k-points) and 3 s (bands at 88 k-points) on 4 vCPUs (AMD EPYC).", "s-dftd3, D3 dispersion energies at several volumes (4 atoms): 1 s on 4 vCPUs (AMD EPYC).", "Together these used 60 vCPU-seconds."]}}